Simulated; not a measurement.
{"formula": "DyFeO3", "space_group": "Pnma", "property": "effective masses", "method": {"name": "r²SCAN+U without spin–orbit coupling or phonons, as the bare bands' conductivity masses, averaged over each edge's carriers at 300 K", "program": "Our DFT code and BoltzTraP2 26.3.1"}, "notes": ["A carrier's mass is the harmonic mean over directions.", "The distance to the next band is the least at one k-point, among the states within 0.1 eV of the edge.", "Real 4f levels, which are left out, can lie within the gap, and then take the place of a band edge.", "The moments are held in their order, which a real crystal may have lost at 300 K. Another order, even of nearly the same energy, can halve or double a heavy mass.", "These masses can depend strongly on the U, and with the same U two codes differed by a quarter in one of our tests. Real carriers in such a crystal may hop as small polarons, which are left out.", "Coordinates of k are in the reciprocal axes of the conventional cell.", "The remaining notes are on the crystal's structure and ground state.", "Dy is calculated as trivalent, with its 4f electrons held in the core, so their moment and levels are left out. Its PAW file is pslibrary's, regenerated with an added f projector that was set by agreement with VASP.", "In our tests on oxides, the gap in r²SCAN with a U missed measured ones by 0.5 eV on average, and was about as often too wide as too narrow.", "r²SCAN+U can choose the wrong magnetic order, or give one to a crystal that really has none."], "caution": "Some of these results are doubtful; see the notes after them.", "structure": {"cell": {"a": 5.599, "b": 7.617, "c": 5.272}, "sites": [["Dy", "4c", 0.0696, 0.25, 0.4803], ["Fe", "4a", 0, 0, 0], ["O", "4c", 0.4597, 0.25, 0.6132], ["O", "8d", 0.1956, 0.5581, 0.6928]], "relaxed_in": "r²SCAN+U (U = 2.5 eV on Fe)", "starting_structure": "a measured one from the Crystallography Open Database"}, "values": {"electron_mass_mₑ": 3.7, "electron_masses_by_direction_mₑ": {"along a": 2.1, "along c": 5.2, "along b": 6.9}, "electron_density_of_states_mass_mₑ": 3.3, "effective_density_of_conduction_states_at_300_K_per_cm3": 1.5e+20, "conduction_bottom_at": "zone-boundary point k = (0, 0.5, 0.5)", "distance_to_the_next_conduction_band_of_its_spin_eV": 0.01, "hole_mass_mₑ": 2.8, "hole_masses_by_direction_mₑ": {"along a": 2.5, "along c": 2.8, "along b": 3.0}, "hole_density_of_states_mass_mₑ": 3.3, "effective_density_of_valence_states_at_300_K_per_cm3": 1.5e+20, "valence_top_at": "zone-boundary point k = (0, 0.5, 0.5)", "distance_to_the_next_valence_band_of_its_spin_eV": 0.0}, "ground_state": {"method": "r²SCAN+U", "program": "our DFT code", "energy_above_hull_meV_per_atom": 0, "magnetic_order_without_4f_moments": "antiferromagnetic"}, "notes_on_the_results": {"on_the_method": {"known_error": "We have no test on magnets or on bands as narrow as its electrons', whose masses depend strongly on the functional and the U, and whose real carriers often hop as small polarons."}}, "run_times": {"this_property": ["Our DFT code, r²SCAN+U single point with band energies, 5 runs (20 atoms, 180 k-points, spin-polarised): from 18 s (bands at 78 k-points) to 54 s (bands at 320 k-points) on 16 vCPUs (AMD EPYC), summing to 3.3 min.", "BoltzTraP2, band interpolation and Boltzmann transport (20 atoms, 20 bands, 590 irreducible k-points): 15 s on 4 vCPUs (AMD EPYC).", "Together these used 54 vCPU-minutes."]}}